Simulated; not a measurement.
{"formula": "Y2Rh2CuSi3", "space_group": "Amm2", "property": "phonon-limited electrical resistivity", "method": {"name": "Harmonic phonons and their coupling to the electrons by linear response in r²SCAN, without spin–orbit coupling, and then the Boltzmann equation, whose result our own script scales to the converged plasma energy", "program": "dft", "known_error": "In our tests it gave 0.35 to 1.6 times the measured resistivities of 37 compounds, and typically 0.85 times."}, "notes": ["The mesh of phonons stands for a supercell 12 Å wide. The electrons' smearing of 0.4 eV, with which the phonons were calculated, can hide a weak charge-density wave. For the sums over the Fermi surface, the phonons and their coupling were interpolated onto a much denser mesh.", "The resistivity that is given without an axis is the inverse of the conductivity's mean over directions, the mean free path is a mean too, and the plasma energy a root mean square.", "In our tests on 20 superconductors, λ in r²SCAN was typically 1.5 times the value inferred from experiment."], "caution": "Some of these results are doubtful; see the notes after them.", "structure": {"cell": {"a": 4.041, "b": 4.026, "c": 16.835}, "sites": [["Y", "2a", 0, 0, 0], ["Y", "2b", 0.5, 0, 0.2058], ["Rh", "2a", 0, 0, 0.3529], ["Rh", "2b", 0.5, 0, 0.8522], ["Cu", "2a", 0, 0, 0.6365], ["Si", "2a", 0, 0, 0.7755], ["Si", "2b", 0.5, 0, 0.4284], ["Si", "2b", 0.5, 0, 0.5709]], "relaxed_in": "r²SCAN", "starting_structure": "a guess, made by putting other elements into another crystal's structure, and relaxing or resizing it with learned potentials"}, "values": {"resistivity_300K_microohm_cm": 24, "resistivity_by_axis_300K_microohm_cm": {"a": 22, "b": 36, "c": 19}, "resistivity_rise_300K_percent_per_K": 0.38, "resistivity_77K_microohm_cm": 3.2, "resistivity_of_8nm_wire_along_best_of_three_axes_300K_microohm_cm": 37, "current_weighted_mean_free_path_300K_nm": 7.9, "drude_lifetime_300K_fs": 13, "electronic_thermal_conductivity_by_wiedemann_franz_300K_W_per_m_K": 30, "plasma_energy_eV": 3.9, "plasma_energy_by_axis_eV": {"a": 4.0, "b": 3.3, "c": 4.3}, "root_mean_square_fermi_speed_1e6_m_per_s": 0.5, "states_of_both_spins_at_fermi_level_per_eV_per_atom": 0.39, "electron_phonon_coupling_lambda": 0.31, "transport_electron_phonon_coupling": 0.34, "phonon_energy_below_which_half_of_the_transport_coupling_lies_meV": 17, "phonon_energy_below_which_half_of_the_resistivity_at_77K_lies_meV": 16}, "ground_state": {"method": "r²SCAN", "program": "dft", "energy_above_hull_meV_per_atom": 0, "magnetic_order": "none"}, "notes_on_the_results": {"notes": ["In μΩ cm, the resistivity is 1207 times the transport coupling, λ_tr, over the square of the plasma energy in eV, times 0.93 for how fully 300 K excites the phonons, and times 0.96 for the rest: the current favours the states that scatter least, and the bands change within kT of the Fermi level. The rise with temperature and the value at 77 K are by Ziman's formula, which at 77 K lay 10 to 80% above the full Boltzmann equation in our tests.", "The wire is a square one along c, the best of three directions at right angles, whose walls scatter every electron diffusely. Wires in other directions may differ: in our two tests on cubic metals, they gave up to 7% more in NiAl, and about twice as much in ReO₃.", "The mean free path isn't scaled to the converged plasma energy, and its convergence with the mesh for the Fermi surface wasn't checked. With an eighth of the points on the mesh for the Fermi surface, the resistivity comes out 1% lower, and changes by up to 2% along single directions, and the wire's differs by under 1%. The full mesh's density of states is within 3% of the converged one. The phonons' own mesh wasn't refined. The phonons were calculated directly at none of the wavevectors that would double the primitive cell, so an instability there could be missed."]}, "run_times": {"this_property": ["r²SCAN single point, 2 runs (8 atoms): 11 s (72 k-points) and 38 s (576 k-points) on 4 vCPUs (Intel Xeon).", "r²SCAN relaxation (8 atoms, 270 k-points, 3 steps): 4 s on 16 vCPUs (AMD EPYC).", "r²SCAN DFPT electron–phonon coupling with its ground state, Boltzmann resistivity and Eliashberg equations (8 atoms, 405 k-points, 15-point q-mesh, 7,680-point fine k- and q-mesh): 22 min on 60 vCPUs (Intel Xeon).", "Together these used 22 vCPU-hours."]}}